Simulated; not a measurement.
{"formula": "Al4SbAs3", "space_group": "P-43m", "property": "lattice thermal conductivity", "of": {"temperature_K": 300}, "method": {"name": "the phonons' Boltzmann equation with three-phonon, four-phonon and isotope scattering, and wave-like tunnelling between branches, on forces from r²SCAN+rVV10", "program": "The DFT code, phono3py 4.13 and FourPhonon 1.3, with our own scripts for the force constants", "known_error": "In our test of r²SCAN near 300 K on 44 crystals that are bonded in three dimensions, it lay typically 13% above single crystals' measured values and 50% above polycrystals', and one in ten was off by a factor of 2."}, "notes": ["The conductivity is the ordered model's. Scattering by disorder is left out, so the disordered alloy's may be several times lower, above all where it mixes unlike masses.", "The conductivity is a mean over directions, for the perfect lattice as it is at 0 K, whether or not that survives to this temperature.", "The force constants were fitted to the forces in 78 randomly displaced supercells, with Born charges found by perturbation theory with r²SCAN.", "The strongest bonds set the cubic forces' share, which says little of a loosely held atom.", "The carriers' medians are weighted by the heat that each mode carries, and that of the free path needn't be the product of the other two. These medians follow whichever modes still carry the heat, so more scattering can raise them.", "Branches are counted from the lowest at each wavevector.", "The phonons' mesh has 1,331 wavevectors, and a listed mode's share of the heat is that of all its equivalent wavevectors together. The modes nearest Γ also stand for the longer waves that the mesh misses, so their shares, and those of the lowest frequencies, depend on the mesh. The four-phonon rates are sampled at random, so the lifetime and share of a mode that is scattered mostly that way can be far off.", "The grains' walls are taken to scatter every phonon.", "Wavevectors q are in the reciprocal axes of the conventional cell.", "The values leave out spin–orbit coupling.", "The remaining notes are on the crystal's structure and ground state.", "Without spin–orbit coupling, a narrow gap in r²SCAN+rVV10 of a compound of Sb, Te, Hg or Tl can be too wide as well as too narrow.", "With spin–orbit coupling a gap in r²SCAN+rVV10 is usually too narrow, so it needn't be nearer the real one than the gap without."], "structure": {"cell": {"a": 5.79}, "sites": [["Al", "4e", 0.2591, 0.2591, 0.2591], ["Sb", "1a", 0, 0, 0], ["As", "3c", 0, 0.5, 0.5]], "relaxed_in": "r²SCAN+rVV10", "starting_structure": "an ordered model of a disordered alloy, made by putting other elements into a structure from the Materials Project or the Crystallography Open Database and relaxing it with the learned potential PET-OMat"}, "values": {"conductivity_W_per_m_K": 53, "isotopically_pure_conductivity_W_per_m_K": 54, "conductivity_in_100_nm_grains_W_per_m_K": 16, "lattice_thermal_diffusivity_mm2_per_s": 35, "isochoric_heat_capacity_MJ_per_m3_K": 1.52, "heat_carriers": {"median_free_path_nm": 380, "median_speed_km_per_s": 2.7, "median_lifetime_ps": 120, "percent_of_heat_capacity_that_carries_half_the_heat": 2.0}, "frequency_below_which_heat_is_carried_cm-1": {"50%": 62, "90%": 115}, "percent_of_heat_by_frequency_cm-1": {"0 to 20": 6, "20 to 40": 16, "40 to 60": 25, "60 to 80": 21, "80 to 100": 12, "100 to 120": 11, "120 to 140": 4, "over 140": 4}, "percent_of_heat_by_branch": {"1": 24, "2": 26, "3": 21, "4": 3, "5": 4, "6": 4, "7 to 24": 18}, "modes_that_carry_the_most_heat": [{"branch": 3, "at": "q = (1/11, 1/11, 0)", "equivalent_wavevectors": 12, "frequency_cm-1": 43, "speed_km_per_s": 5.5, "lifetime_ps": 310, "percent_of_heat": 5.4}, {"branch": 3, "at": "q = (1/11, 0, 0)", "equivalent_wavevectors": 6, "frequency_cm-1": 28, "speed_km_per_s": 5.2, "lifetime_ps": 410, "percent_of_heat": 3.8}, {"branch": 3, "at": "q = (2/11, 1/11, 0)", "equivalent_wavevectors": 24, "frequency_cm-1": 64, "speed_km_per_s": 4.9, "lifetime_ps": 140, "percent_of_heat": 3.0}, {"branch": 1, "at": "q = (2/11, 1/11, 0)", "equivalent_wavevectors": 24, "frequency_cm-1": 33, "speed_km_per_s": 3.2, "lifetime_ps": 280, "percent_of_heat": 2.7}, {"branch": 1, "at": "q = (1/11, 0, 0)", "equivalent_wavevectors": 6, "frequency_cm-1": 19, "speed_km_per_s": 3.5, "lifetime_ps": 580, "percent_of_heat": 2.4}, {"branch": 2, "at": "q = (1/11, 0, 0)", "equivalent_wavevectors": 6, "frequency_cm-1": 19, "speed_km_per_s": 3.5, "lifetime_ps": 580, "percent_of_heat": 2.4}, {"branch": 2, "at": "q = (3/11, 2/11, 1/11)", "equivalent_wavevectors": 48, "frequency_cm-1": 59, "speed_km_per_s": 3.1, "lifetime_ps": 140, "percent_of_heat": 2.1}, {"branch": 2, "at": "q = (2/11, 1/11, 0)", "equivalent_wavevectors": 24, "frequency_cm-1": 42, "speed_km_per_s": 3.3, "lifetime_ps": 210, "percent_of_heat": 2.1}], "heat_capacity_weighted_anharmonic_linewidth_percent_of_frequency": 0.25, "cubic_forces_at_classical_thermal_displacements_percent_of_harmonic": 17, "four_phonon_percent_of_heat_carrying_phonons_scattering": 16, "tunnelling_percent_of_conductivity": 0}, "ground_state": {"method": "r²SCAN+rVV10", "program": "dft", "energy_above_hull_meV_per_atom": 30, "magnetic_order": "none"}, "notes_on_the_results": {"notes": ["The conductivity would be 23% higher without four-phonon scattering, and unchanged in the relaxation-time approximation.", "Our own correction for the longest sound waves, which phono3py's mesh samples poorly, gives 8% of the conductivity.", "A separate calculation of its harmonic spectrum, by frozen waves, found no imaginary mode at its own wavevectors."]}, "run_times": {"this_property": ["Drawing of randomly displaced supercells: 1 s on 4 vCPUs (AMD EPYC).", "r²SCAN+rVV10 single point, 58 runs: from 5 s (40 atoms, 6 k-points) to 27 s (40 atoms, 2×2×2 k-mesh) on 16 vCPUs, summing to 8.7 min.", "r²SCAN+rVV10 single point, 24 runs: from 10 s (24 atoms, 2×2×2 k-mesh) to 15 s (24 atoms, 12 k-points) on 4 vCPUs (AMD EPYC), summing to 4.8 min.", "r²SCAN DFPT permittivity and Born charges with their ground state (8 atoms, 108 k-points, 500-point k-mesh for the density and further k-points of its own for the field's response): 38 s on 4 vCPUs (AMD EPYC).", "phono3py and FourPhonon, phonon Boltzmann transport with three-phonon scattering and randomly sampled four-phonon processes, after a fit of force constants to given forces (8 atoms, 1,331 three-phonon q-points): 61 s on 16 vCPUs (Intel Xeon).", "Together these used 3.0 vCPU-hours."]}}